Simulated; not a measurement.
{"formula": "Mg6MnO8", "space_group": "Fm-3m", "property": "phonon spectrum", "method": {"name": "harmonic phonons by finite displacements in r²SCAN+U", "program": "The DFT code for the forces and phonopy 4.13 for the interpolation, with our own scripts for the force constants and sums", "known_error": "In our tests of r²SCAN on magnetic insulators, mostly with a U, the highest optical frequency at Γ, without any longitudinal shift, was typically 1% from the measured one and at worst 35% (17 crystals), and the entropy, which lacks the spins' part, up to 22% too low (4)."}, "notes": ["The force constants are from frozen waves at 4 distinct wavevectors, on a superlattice that is at least 11 Å across.", "Its magnetic state has less symmetry than its space group, as has any distortion that comes with it, which can split modes, and where it makes two kinds of one named point, the softer is listed.", "The LO–TO splitting is from Born charges and ε∞ found by perturbation theory with PBEsol+U, on the crystal as relaxed in PBEsol+U, with a U of 3.9 eV on Mn, so the longitudinal modes and the highest frequency are less sure than the rest.", "The optical frequencies at Γ are without the shift of the longitudinal modes.", "The sums over the modes are given whether or not the crystal survives to each temperature, and leave out anharmonicity, thermal expansion and the spins' part.", "An instability between the calculated wavevectors could be missed, as could a weak one to a uniform strain.", "The Debye temperature is that of a Debye spectrum with the same mean frequency, and can lie far from the usual one, which rests on the sound waves.", "The dispersion's lines are in the reciprocal axes of the conventional cell, and run from Γ up to the wave that doubles the primitive cell. A point with * is interpolated, which is least sure for the lowest branches, and can make a real mode imaginary. At ζ = 0 the longitudinal modes have their shift for that direction. The moments make some equivalent directions unlike. Each line is only one of those, and its indices don't say which.", "The remaining notes are on the crystal's structure and ground state.", "In our tests on oxides, the gap in r²SCAN with a U missed measured ones by 0.5 eV on average, and was about as often too wide as too narrow.", "r²SCAN+U can choose the wrong magnetic order, or give one to a crystal that really has none."], "structure": {"cell": {"a": 8.368}, "sites": [["Mg", "24d", 0, 0.25, 0.25], ["Mn", "4a", 0, 0, 0], ["O", "8c", 0.25, 0.25, 0.25], ["O", "24e", 0.2287, 0, 0]], "relaxed_in": "r²SCAN+U (U = 1.7 eV on Mn)", "starting_structure": "a calculated one from the Open Quantum Materials Database"}, "values": {"has_imaginary_modes": false, "highest_frequency_cm-1": 702, "optical_frequencies_at_gamma_cm-1": [218, 218, 218, 268, 268, 268, 293, 293, 304, 304, 304, 368, 368, 368, 373, 373, 373, 387, 387, 387, 427, 427, 427, 446, 446, 446, 470, 470, 470, 480, 480, 554, 554, 554, 563, 586, 586, 586, 592, 592, 592, 622], "highest_longitudinal_frequency_at_gamma_cm-1": 698, "frequencies_at_zone_boundary_cm-1": {"L": [144, 144, 210, 211, 211, 248, 248, 254, 303, 305, 319, 319, 347, 347, 353, 353, 361, 394, 397, 397, 399, 399, 422, 422, 439, 439, 442, 454, 460, 462, 473, 473, 493, 505, 505, 520, 520, 561, 571, 571, 574, 575, 607, 667, 702], "X": [186, 186, 199, 199, 230, 263, 274, 274, 283, 309, 309, 327, 333, 346, 371, 376, 377, 377, 385, 385, 400, 400, 412, 412, 425, 437, 462, 473, 473, 475, 480, 480, 483, 506, 510, 521, 521, 534, 534, 599, 609, 612, 612, 631, 646]}, "dispersion_cm-1": {"(ζ, 0, 0)": {"ζ = 0": [0, 0, 0, 218, 218, 218, 268, 268, 271, 293, 293, 304, 304, 304, 368, 368, 368, 373, 373, 381, 387, 387, 387, 427, 427, 443, 446, 446, 470, 470, 470, 480, 480, 552, 554, 554, 559, 563, 586, 586, 586, 592, 592, 622, 698], "ζ = 1/2*": [112, 112, 164, 223, 223, 226, 261, 261, 288, 297, 305, 314, 314, 323, 363, 363, 373, 385, 385, 393, 402, 402, 422, 422, 428, 436, 451, 451, 467, 476, 476, 482, 491, 497, 529, 540, 540, 546, 546, 565, 608, 614, 614, 635, 680], "ζ = 1": [186, 186, 199, 199, 230, 263, 274, 274, 283, 309, 309, 327, 333, 346, 371, 376, 377, 377, 385, 385, 400, 400, 412, 412, 425, 437, 462, 473, 473, 475, 480, 480, 483, 506, 510, 521, 521, 534, 534, 599, 609, 612, 612, 631, 646]}, "(ζ, ζ, 0)": {"ζ = 0": [0, 0, 0, 218, 218, 218, 268, 268, 271, 293, 293, 304, 304, 304, 368, 368, 368, 373, 373, 381, 387, 387, 387, 427, 427, 443, 446, 446, 470, 470, 470, 480, 480, 552, 554, 554, 559, 563, 586, 586, 586, 592, 592, 622, 698], "ζ = 1/2*": [136, 164, 209, 210, 218, 245, 259, 260, 281, 299, 302, 311, 341, 347, 358, 362, 392, 392, 393, 395, 401, 407, 415, 416, 433, 434, 449, 457, 460, 462, 465, 477, 492, 499, 525, 531, 535, 546, 551, 564, 575, 591, 638, 646, 687], "ζ = 1": [186, 186, 199, 199, 230, 263, 274, 274, 283, 309, 309, 327, 333, 346, 371, 376, 377, 377, 385, 385, 400, 400, 412, 412, 425, 437, 462, 473, 473, 475, 480, 480, 483, 506, 510, 521, 521, 534, 534, 599, 609, 612, 612, 631, 646]}, "(ζ, ζ, ζ)": {"ζ = 0": [0, 0, 0, 218, 218, 218, 268, 268, 271, 293, 293, 304, 304, 304, 368, 368, 368, 373, 373, 381, 387, 387, 387, 427, 427, 443, 446, 446, 470, 470, 470, 480, 480, 552, 554, 554, 559, 563, 586, 586, 586, 592, 592, 622, 698], "ζ = 1/4*": [90, 90, 155, 214, 225, 225, 258, 258, 288, 298, 298, 303, 322, 322, 366, 366, 380, 384, 384, 386, 399, 399, 416, 420, 420, 441, 443, 443, 464, 475, 475, 487, 487, 499, 530, 554, 554, 556, 557, 557, 593, 593, 613, 645, 701], "ζ = 1/2": [144, 144, 210, 211, 211, 248, 248, 254, 303, 305, 319, 319, 347, 347, 353, 353, 361, 394, 397, 397, 399, 399, 422, 422, 439, 439, 442, 454, 460, 462, 473, 473, 493, 505, 505, 520, 520, 561, 571, 571, 574, 575, 607, 667, 702]}}, "density_of_states": {"bin_width_cm-1": 40, "percent_of_modes": [0, 0, 1, 2, 2, 7, 5, 9, 6, 12, 13, 13, 7, 9, 5, 4, 3, 1]}, "mean_frequency_cm-1": 412, "mean_frequency_by_element_cm-1": {"Mg": 344, "Mn": 366, "O": 468}, "debye_temperature_of_the_mean_frequency_K": 790, "widest_gap_cm-1": 0, "zero_point_energy_meV_per_atom": 76.5, "vibrational_free_energy_meV_per_atom": {"50 K": 77, "100 K": 76, "200 K": 72, "298 K": 61, "600 K": -5, "1000 K": -147}, "vibrational_entropy_J_per_K_mol_atoms": {"50 K": 0.2, "100 K": 1.5, "200 K": 7.1, "298 K": 13.3, "600 K": 27.9, "1000 K": 40.0}, "isochoric_heat_capacity_J_per_K_mol_atoms": {"50 K": 0.6, "100 K": 4.0, "200 K": 12.9, "298 K": 18.0, "600 K": 22.9, "1000 K": 24.2}, "isochoric_specific_heat_at_298_K_J_per_g_K": 0.82, "mean_on_site_force_constant_N_per_m": {"Mg": 187, "Mn": 529, "O": 218}, "rms_displacement_along_one_axis_at_298_K_Å": {"Mg": 0.065, "Mn": 0.05, "O": 0.063}, "rms_displacement_along_one_axis_at_0_K_Å": {"Mg": 0.048, "Mn": 0.033, "O": 0.05}}, "ground_state": {"method": "r²SCAN+U", "program": "dft", "energy_above_hull_meV_per_atom": 0, "magnetic_order": "antiferromagnetic"}, "notes_on_the_results": {"notes": ["The zone's boundary is listed only where a wave doubles the cell. The softest mode there has 41% of its kinetic energy on Mg, 34% on O and 25% on Mn, and moves the atoms mostly across the wavevector. Mg moves furthest.", "The spectrum has no gap wider than 6 cm⁻¹.", "The forces are those of its calculated antiferromagnetic order at 0 K."]}, "run_times": {"this_property": ["r²SCAN+U single point (30 atoms, 64 k-points, spin-polarised): 35 s on 4 vCPUs (AMD EPYC).", "r²SCAN+U single point, 41 runs (spin-polarised): from 16 s (30 atoms, 64 k-points) to 46 s (60 atoms, 32 k-points) on 16 vCPUs (AMD EPYC), summing to 21 min.", "PBEsol+U single point (30 atoms, 36 k-points, spin-polarised): 11 s on 4 vCPUs (AMD EPYC).", "PBEsol+U single point (30 atoms, 150 k-points, spin-polarised): 9 s on 16 vCPUs (AMD EPYC).", "PBEsol+U relaxation (30 atoms, 36 k-points, spin-polarised, 5 steps): 9 s on 16 vCPUs (AMD EPYC).", "PBEsol+U single point with band energies, 3 runs (30 atoms, 150 k-points, spin-polarised): from 12 s (bands at 12 k-points) to 19 s (bands at 66 k-points) on 16 vCPUs (AMD EPYC), summing to 47 s.", "PBEsol+U DFPT permittivity and Born charges with their ground state (30 atoms, 64 k-points, 64-point k-mesh for the field's response in a reduced basis, spin-polarised): 4.0 min on 16 vCPUs (AMD EPYC).", "phonopy, phonon spectrum and thermal properties from given force constants (15 atoms): 6 s on 4 vCPUs (AMD EPYC).", "phonopy, phonon density of states from given force constants (15 atoms): 4 s on 4 vCPUs (AMD EPYC).", "phonopy, phonon dispersion from given force constants (15 atoms): 2 s on 4 vCPUs (AMD EPYC).", "Together these used 7.1 vCPU-hours."]}}